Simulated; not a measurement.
{"formula": "BaAg2SnF8", "space_group": "P2/m", "property": "dielectric response", "method": {"name": "r²SCAN perturbation theory, at 0 K", "program": "dft", "known_error": "In our tests against measurements, in r²SCAN, electronic permittivities under 5, in transition metals' compounds, were typically 10% off (4 crystals), and static ones under 20 were 4% off (85, mostly measured at room temperature)."}, "notes": ["The indices and the reflectance, at normal incidence, hold well below the gap and above the vibrations, and the polarisability is by Clausius and Mossotti's relation. A single permittivity is a mean over directions, and the single index and the reflectance follow from the mean electronic permittivity. The principal indices are listed lowest first, and the birefringence is their spread.", "Tensors have x along a and y in the plane of a and b, and a Born tensor is that of the atom at its site's listed position, with a row for each direction of the field. An element's sites are numbered in the structure's order.", "The listed frequencies are harmonic, at Γ and transverse, with each degenerate set given once. Stability away from Γ wasn't calculated.", "The values leave out spin–orbit coupling.", "The remaining notes are on the crystal's structure and ground state.", "r²SCAN puts Cu's and Ag's filled d levels too high, so such a compound's gap is typically 1 to 2 eV too narrow, and can close."], "values": {"static_permittivity": 8.44, "electronic_permittivity": 2.5, "ionic_permittivity": 5.93, "refractive_index": 1.58, "principal_refractive_indices": [1.573, 1.579, 1.594], "birefringence": 0.021, "reflectance_below_the_gap": 0.051, "electronic_polarisability_Å3_per_formula_unit": 15.3, "static_permittivity_tensor": [[11.4, 0, 1.83], [0, 6.33, 0], [1.83, 0, 7.55]], "electronic_permittivity_tensor": [[2.48, 0, 0.01], [0, 2.54, 0], [0.01, 0, 2.49]], "born_charges_e": [{"site": "Ag", "mean": 1.32, "tensor": [[1.05, 0, -0.17], [0, 1.55, 0], [-0.22, 0, 1.36]]}, {"site": "Ba", "mean": 2.68, "tensor": [[3.04, 0, 0.05], [0, 2.66, 0], [0.08, 0, 2.34]]}, {"site": "Sn", "mean": 3.82, "tensor": [[3.74, 0, 0.1], [0, 3.93, 0], [0.28, 0, 3.8]]}, {"site": "F1", "mean": -1.26, "tensor": [[-1.33, 0, 0.03], [0, -1.25, 0], [0.06, 0, -1.21]]}, {"site": "F2", "mean": -1.07, "tensor": [[-1.12, 0, -0.37], [0, -0.97, 0], [-0.31, 0, -1.12]]}, {"site": "F3", "mean": -1.12, "tensor": [[-0.99, -0.12, 0.22], [-0.09, -1.32, 0.19], [0.14, 0.24, -1.05]]}], "infrared_active_frequencies_cm-1": [45, 57, 75, 84, 104, 127, 142, 162, 167, 201, 223, 241, 248, 258, 290, 491, 540, 547], "permittivity_that_each_adds": [1.74, 0.43, 0.3, 0.0, 0.03, 0.19, 0.53, 0.7, 0.04, 0.53, 0.36, 0.33, 0.21, 0.27, 0.0, 0.09, 0.08, 0.09], "other_optical_frequencies_cm-1": [42, 67, 94, 101, 123, 159, 192, 198, 238, 274, 287, 333, 439, 457, 553], "highest_polar_longitudinal_frequency_cm-1": 580}, "structure": {"cell": {"a": 4.48, "b": 7.812, "c": 5.542, "beta": 97.31}, "sites": [["Ag", "2i", 0, 0.2487, 0], ["Ba", "1g", 0.5, 0, 0.5], ["Sn", "1h", 0.5, 0.5, 0.5], ["F", "2m", 0.0308, 0, 0.7558], ["F", "2n", 0.1166, 0.5, 0.2816], ["F", "4o", 0.3897, 0.3091, 0.7092]], "relaxed_in": "r²SCAN", "starting_structure": "a calculated one from the Alexandria database"}, "ground_state": {"method": "r²SCAN", "program": "dft", "energy_above_hull_meV_per_atom": 73, "magnetic_order": "none"}, "notes_on_the_results": {"notes": ["Of the 5.93 that the ions add to the mean permittivity, 1.74 comes from the vibration at 45 cm⁻¹ (kinetic energy 40% F, 27% Ba and 26% Sn), 0.70 from that at 162 cm⁻¹ (81% F and 13% Ag) and 0.53 from that at 142 cm⁻¹ (42% Ba, 29% F and 24% Sn). The polar vibrations' mean frequency, weighted by what each adds and taken over inverse squares, is 71 cm⁻¹.", "The lowest optical vibration's kinetic energy is 98% Ag, and the highest one's 100% F.", "The structure's symmetry forbids piezoelectricity."]}, "run_times": {"this_property": ["r²SCAN DFPT Γ-point phonons, permittivity and Born charges with their ground state (12 atoms, 84 k-points, further k-points of its own for the field's response): 1.7 min on 16 vCPUs (Intel Xeon)."]}}